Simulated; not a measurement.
{"what": "Decomposition of WO2F2 in the gas", "formula": "WO2F2", "about": "The first step by which one uncharged molecule falls into two, in the gas, which competes with atomic layer deposition. Routes of several steps, chains of radicals, reactions between molecules and those on surfaces weren't searched, and any of them can be far faster. The molecule is a precursor, a co-reactant or a possible by-product of a cycle that deposits a conductor, and may never have been made. Formulas show which atoms are joined, and no multiple bonds.", "method": {"program": "The DFT code, in Gaussian basis sets, with all electrons and scalar relativity (X2C), but for the values that are marked as in plane waves.", "search": "The learned potential OrbMol-v2 searched each species' shapes, conformers and spins. It also ranked the breaking of every bond outside a ring, and the usual eliminations, in which an atom or group moves through a ring of up to six to another that then leaves. It sought the saddles of up to six with low products. DFT followed the loss of each ligand from a metal, and what the potential found likeliest of the rest. Retro-ene steps, those that break two bonds of a ring, and most within one alkyl group weren't searched.", "structures": "The lowest few forms of each low spin, and the saddles, were relaxed in PBE0-D3(BJ), which also gave the harmonic vibrations. That used x2c-TZVPPall on C and H, and the energies' basis on other atoms.", "energies": "Single points on those structures, each with a search for lower electronic states, in x2c-TZVPPall (quadruple zeta from K on) with added diffuse functions, and with no counterpoise correction. Open shells are unrestricted, and so is a singlet where that lowers it. Each species has the spin that is lowest in ωB97M-V, which is the main method, and a saddle has the molecule's. ωB97M(2) is a double hybrid, which can fail badly for a partly filled d shell.", "CCSD(T)": "On restricted Hartree–Fock orbitals, in x2c-TZVPPall, plus MP2's change on going to x2c-QZVPPall with added diffuse functions. Hf to Hg instead have cc-pwCVTZ-PP and cc-pwCVQZ-PP, with core potentials. The valence is correlated, with any shells just under it. It isn't extrapolated to a complete basis.", "plane_waves": "Four functionals that are used on metals' surfaces are shown for comparison, and enter no rate. They are PAW single points on the same structures and spins, with 10 Å or more between periodic images, and cutoffs centred on 510 or 570 eV. RPBE has no dispersion, and optB88-vdW is close kin to rev-vdW-DF2, so their agreement shows little.", "thermal_terms": "An ideal gas of rigid rotors with unscaled harmonic vibrations, in one conformer. The entropy of modes under about 100 cm⁻¹ is damped by Grimme's formula. All the methods share these terms, and the spin–orbit shift.", "charges_and_bond_orders": "Intrinsic charges come from the DFT code's own form of intrinsic atomic orbitals, and bond orders are Wiberg–Mayer indices in similar orbitals.", "rates": "A channel with a saddle has transition-state theory's rate, with no tunnelling. One without is a rough ceiling, as no path was calculated: the equilibrium constant, times the rate at which its products would rejoin at every collision of hard spheres 5 Å across. That ceiling and kT/h cap every channel. A barrier to rejoining, a change of spin or the need to line up can make the real rate lower by powers of ten. Each is then slowed to 100 Pa of N2 by Lindemann and Hinshelwood's formula, with strong collisions and harmonic states. They're forward rates alone, and an error of 10 kJ/mol changes one 8-fold at 300 °C. The shared entropies' error can be tenfold too, and isn't in the spread."}, "check_against_measurements": "On 30 measured transition metals' bond enthalpies (nearly all to F, Cl or methyl, and none of them to Zr or Hf), ωB97M-V is off by a mean of 18 kJ/mol (4.8%), and passes the marks that were set beforehand. Against 5 measured rates of silanes' and aluminium alkyls' eliminations at high pressure, the rates were off by a mean factor of 18.1 in ωB97M-V, 19.8 in PBE0-D3(BJ) and 86.0 in r²SCAN-D4. As free-energy barriers, in ωB97M-V, 8 differences between them of over 0.2 eV (0.68 on average) were 29% off, and 100% had the right sign. So ωB97M-V missed our pass mark (tenfold, with differences under 50% off and 85% right in sign). No transition metal's rate was checked, nor the slowing at low pressure.", "searched": {"starts_of_the_molecule": 20, "channels_ranked_by_the_learned_potential": 4, "saddles_sought": 0, "saddles_that_it_found": 0}, "channels": [{"reaction": "WO2F2 → WO2F + F", "how": "a ligand leaves the metal", "products_less_the_molecule": {"enthalpy_at_298_K_kJ_per_mol": {"ωB97M-V": 577.0, "PBE0-D3(BJ)": 572.8, "r²SCAN-D4": 593.1, "ωB97M(2)": 579.2, "CCSD(T)": 578.6}, "agreement": "They agree on its sign, and span 20 kJ/mol, or 4% of ωB97M-V's.", "the_same_in_plane_waves": {"rev-vdW-DF2": 613.0, "r²SCAN+rVV10": 595.6, "optB88-vdW": 606.6, "RPBE": 573.1}, "spin–orbit_shift_within_those_kJ_per_mol (self-consistent two-component PBE0's)": -3.0, "PBE0-D3(BJ)_entropy_at_298_K_and_1_bar_J_per_mol_K": 154}, "ceiling_on_the_forward_rate_at_300_°C": {"log10_per_s_in_100_Pa_of_N2": {"ωB97M-V": -35.4, "PBE0-D3(BJ)": -35.1, "r²SCAN-D4": -36.8, "ωB97M(2)": -35.6, "CCSD(T)": -35.6}, "in_ωB97M-V": {"at_high_pressure": {"log10_per_s": -34.6, "Arrhenius_energy_kJ_per_mol": 575, "log10_of_the_prefactor_per_s": 17.7}, "log10_of_the_share_of_10_Pa_of_this_reactant_that_this_step_alone_would_split_at_equilibrium": -20.3}}}, {"reaction": "WO2F2 → WOF2 + O", "how": "a ligand leaves the metal", "products_less_the_molecule": {"enthalpy_at_298_K_kJ_per_mol": {"ωB97M-V": 661.1, "PBE0-D3(BJ)": 677.9, "r²SCAN-D4": 710.1, "ωB97M(2)": 686.1, "CCSD(T)": 678.9}, "agreement": "They agree on its sign, and span 49 kJ/mol, or 7% of ωB97M-V's.", "the_same_in_plane_waves": {"rev-vdW-DF2": 732.6, "r²SCAN+rVV10": 710.2, "optB88-vdW": 722.1, "RPBE": 698.4}, "spin–orbit_shift_within_those_kJ_per_mol (self-consistent two-component PBE0's)": -7.2, "PBE0-D3(BJ)_entropy_at_298_K_and_1_bar_J_per_mol_K": 150}, "spin": "Reaching the products' lowest spins needs a change of spin, whose crossing wasn't calculated.", "ceiling_on_the_forward_rate_at_300_°C": {"log10_per_s_in_100_Pa_of_N2": {"ωB97M-V": -42.8, "PBE0-D3(BJ)": -44.3, "r²SCAN-D4": -47.1, "ωB97M(2)": -45.0, "CCSD(T)": -44.4}, "in_ωB97M-V": {"at_high_pressure": {"log10_per_s": -42.5, "Arrhenius_energy_kJ_per_mol": 659, "log10_of_the_prefactor_per_s": 17.6}, "log10_of_the_share_of_10_Pa_of_this_reactant_that_this_step_alone_would_split_at_equilibrium": -24.2}}}], "these_channels_together": {"conditions": "10 Pa of the vapour in 100 Pa of N2. In ωB97M-V at 300 °C the fastest is WO2F2 → WO2F + F, which has only a ceiling. It's for single molecules, with no oligomer counted.", "fastest_of_them_at_300_°C": "the same in every method", "log10_of_the_ceiling_on_the_forward_rate_per_s": {"100 °C": {"ωB97M-V": -63.0, "PBE0-D3(BJ)": -62.4, "r²SCAN-D4": -65.2, "ωB97M(2)": -63.3, "CCSD(T)": -63.2}, "200 °C": {"ωB97M-V": -46.2, "PBE0-D3(BJ)": -45.8, "r²SCAN-D4": -47.9, "ωB97M(2)": -46.5, "CCSD(T)": -46.4}, "300 °C": {"ωB97M-V": -35.4, "PBE0-D3(BJ)": -35.1, "r²SCAN-D4": -36.8, "ωB97M(2)": -35.6, "CCSD(T)": -35.6}, "400 °C": {"ωB97M-V": -28.0, "PBE0-D3(BJ)": -27.7, "r²SCAN-D4": -29.1, "ωB97M(2)": -28.1, "CCSD(T)": -28.1}}, "spread_across_methods_in_powers_of_ten": {"100 °C": 2.8, "200 °C": 2.1, "300 °C": 1.7, "400 °C": 1.5}, "°C_at_which_the_ceiling_on_the_forward_rate_reaches_0.01_per_s": {"ωB97M-V": "over 800", "PBE0-D3(BJ)": "over 800", "r²SCAN-D4": "over 800", "ωB97M(2)": "over 800", "CCSD(T)": "over 800"}, "°C_at_which_WO2F2 → WO2F + F_alone_would_split_1%_of_10_Pa_of_its_reactant_at_equilibrium": {"ωB97M-V": "over 800", "PBE0-D3(BJ)": "over 800", "r²SCAN-D4": "over 800", "ωB97M(2)": "over 800", "CCSD(T)": "over 800"}}, "species": [{"species": "WO2F2", "spin_in_ωB97M-V": "singlet", "in_PBE0-D3(BJ)": {"ligands": [{"ligand": "F", "count": 2, "distances_Å": {"W–F": [1.842]}, "summed_bond_order": 0.74, "intrinsic_charge_e": -0.47}, {"ligand": "O", "count": 2, "distances_Å": {"W–O": [1.687]}, "summed_bond_order": 1.84, "intrinsic_charge_e": -0.57}], "centre's_charge_e": {"intrinsic": 2.09, "Bader": 3.02}, "dipole_moment_D": 1.71, "highest_filled_level_eV": -9.81, "orbital_gap_eV": 7.23, "zero_point_energy_kJ_per_mol": 29.1, "entropy_at_298_K_J_per_mol_K": 321, "atoms_Å": "W 0.000 0.000 0.000; F 1.807 -0.057 0.355; F -0.991 -1.095 1.102; O -0.265 -0.445 -1.606; O -0.545 1.588 0.163"}}, {"species": "WO2F", "spin_in_ωB97M-V": "doublet", "spins_relaxed_in_DFT": ["doublet"], "in_PBE0-D3(BJ)": {"ligands": [{"ligand": "F", "count": 1, "distances_Å": {"W–F": [1.859]}, "summed_bond_order": 0.71, "intrinsic_charge_e": -0.51}, {"ligand": "O", "count": 2, "distances_Å": {"W–O": [1.693]}, "summed_bond_order": 1.89, "intrinsic_charge_e": -0.58}], "centre's_charge_e": {"intrinsic": 1.68, "Bader": 2.46}, "atoms_Å": "W 0.000 0.000 0.000; F -0.484 1.535 0.930; O -1.062 -0.661 -1.140; O 1.602 -0.204 -0.508"}}, {"species": "F", "spin_in_ωB97M-V": "doublet"}, {"species": "WOF2", "spin_in_ωB97M-V": "singlet", "spins_relaxed_in_DFT": ["singlet", "triplet"], "other_low_spins'_electronic_energies_over_it_kJ_per_mol": {"triplet": {"ωB97M-V": 24.2, "PBE0-D3(BJ)": 10.1, "r²SCAN-D4": 18.2, "ωB97M(2)": 30.5}}, "in_PBE0-D3(BJ)": {"ligands": [{"ligand": "F", "count": 2, "distances_Å": {"W–F": [1.832]}, "summed_bond_order": 0.82, "intrinsic_charge_e": -0.46}, {"ligand": "O", "count": 1, "distances_Å": {"W–O": [1.666]}, "summed_bond_order": 2.08, "intrinsic_charge_e": -0.51}], "centre's_charge_e": {"intrinsic": 1.43, "Bader": 2.17}, "atoms_Å": "W 0.000 0.000 0.000; F 0.604 -0.658 1.600; F -1.394 -0.538 -1.061; O 0.859 1.301 -0.586"}}, {"species": "O", "spin_in_ωB97M-V": "triplet", "other_low_spins'_electronic_energies_over_it_kJ_per_mol": {"broken-symmetry singlet": {"ωB97M-V": 85.8, "PBE0-D3(BJ)": 72.3, "r²SCAN-D4": 61.5, "ωB97M(2)": 87.5}}}], "relaxed_again_in_plane_waves": {"method": "From the same search, relaxed in rev-vdW-DF2 with the spin held, and with vibrations by finite differences. Its entropy is harmonic, at 1 bar, with softer modes raised to 50 cm⁻¹.", "species": [{"species": "WO2F2", "in_rev-vdW-DF2": {"spin": "singlet", "entropy_at_298_K_J_per_mol_K": 323, "wavenumbers_cm⁻¹_(imaginary_as_negative)": "178 221 257 258 350 687 692 980 1019"}}]}, "run_times": ["search over shapes, conformers and spins, with the learned potential OrbMol-v2, 3 runs (4 to 5 atoms): 17 to 38 s each on 4 vCPUs (AMD EPYC, Intel Xeon).", "rev-vdW-DF2 relaxations and vibrations in plane waves, in the DFT code (5 atoms): 338 s on 8 vCPUs (AMD EPYC).", "single points in four functionals in plane waves, in the DFT code, 7 runs (1 to 5 atoms): 52 to 399 s each on 8 vCPUs (AMD EPYC, Intel Xeon).", "PBE0-D3(BJ) relaxations and vibrations, in the DFT code, 5 runs (1 to 5 atoms): 5 to 1,730 s each on 4 vCPUs (AMD EPYC).", "single points in four functionals, with PBE0's charges and bond orders, in the DFT code, 7 runs (1 to 5 atoms): 4 to 159 s each on 4 vCPUs (AMD EPYC).", "survey of the ways to fall apart, with the learned potential OrbMol-v2 (5 atoms): 22 s on 4 vCPUs (AMD EPYC).", "PBE0 single points without and with spin–orbit coupling, in the DFT code, 5 runs (1 to 5 atoms): 4 to 29 s each on 4 vCPUs (AMD EPYC).", "CCSD(T) in a triple-zeta basis, and MP2 in a quadruple-zeta one, in the DFT code, 3 runs (4 to 5 atoms): 28 to 72 s each on 8 vCPUs (AMD EPYC).", "CCSD(T) in a triple-zeta basis, and MP2 in a quadruple-zeta one, in the DFT code, 2 runs (1 atoms): 3 to 4 s each on 4 vCPUs (AMD EPYC)."]}